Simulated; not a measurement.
{"formula": "Zn2MnSbO6", "space_group": "P1", "property": "lattice thermal conductivity", "of": {"temperature_K": 300}, "method": {"name": "the phonons' Boltzmann equation with three-phonon, four-phonon and isotope scattering but none by spins, and wave-like tunnelling between branches, on forces from r²SCAN+U", "program": "The DFT code, phono3py 4.13 and FourPhonon 1.3, with our own scripts for the force constants", "known_error": "In our test of r²SCAN near 300 K on 44 crystals that are bonded in three dimensions, it lay typically 13% above single crystals' measured values and 50% above polycrystals', and one in ten was off by a factor of 2. None of those was a metal or a magnet, or held hydrogen."}, "notes": ["The crystal is taken as perfectly ordered, and any mixing of its elements on one kind of site, as in a solid solution, would usually lower the conductivity, and greatly if their masses differ widely.", "The conductivity is a mean over directions, for the perfect lattice as it is at 0 K, whether or not that survives to this temperature.", "The force constants were fitted to the forces in 142 randomly displaced supercells, with Born charges found by perturbation theory with PBEsol+U, on the crystal as relaxed in that, with a U of 3.9 eV on Mn.", "The forces are those of the antiferromagnetic state that was calculated, at 0 K. Heat that the spins carry is left out, and so is their scattering of phonons. That scattering would lower the lattice's part, above all where the spins are disordered. In our test at 300 K, MnF₂, MnO and MnTe, and NiO and Fe₂O₃ with a U, came out at 0.7 to 1.4 times their measured conductivities, but Cr₂O₃ at 3.4 times.", "The strongest bonds set the cubic forces' share, which says little of a loosely held atom.", "The carriers' medians are weighted by the heat that each mode carries, and that of the free path needn't be the product of the other two. These medians follow whichever modes still carry the heat, so more scattering can raise them.", "Branches are counted from the lowest at each wavevector.", "The phonons' mesh has 891 wavevectors, and a listed mode's share of the heat is that of all its equivalent wavevectors together. The modes nearest Γ also stand for the longer waves that the mesh misses, so their shares, and those of the lowest frequencies, depend on the mesh.", "Tunnelling between branches is in the conductivity, and is left out of the shares of the heat and of the medians.", "An element's sites are numbered in the order in which the structure lists them.", "The heat capacity and the diffusivity too are the vibrations' alone.", "Wavevectors q are in the reciprocal axes of the conventional cell.", "The values leave out spin–orbit coupling.", "The remaining notes are on the crystal's structure and ground state.", "In our tests on oxides, the gap in r²SCAN with a U missed measured ones by 0.5 eV on average, and was about as often too wide as too narrow.", "r²SCAN+U can choose the wrong magnetic order, or give one to a crystal that really has none."], "values": {"conductivity_W_per_m_K": 5.7, "conductivity_by_axis_W_per_m_K": {"a": 6.4, "b": 5.7, "c": 6.1}, "principal_conductivities_W_per_m_K": [4.6, 6.1, 6.5], "isotopically_pure_conductivity_W_per_m_K": 5.8, "conductivity_in_100_nm_grains_W_per_m_K": 3.7, "conductivity_by_axis_within_one_100_nm_grain_W_per_m_K": {"a": 4.1, "b": 3.8, "c": 3.9}, "frequency_below_which_heat_is_carried_in_100_nm_grains_cm-1": {"50%": 79, "90%": 239}, "percent_of_heat_by_the_lowest_three_branches_in_100_nm_grains": 70, "lattice_thermal_diffusivity_mm2_per_s": 1.9, "isochoric_heat_capacity_MJ_per_m3_K": 2.98, "heat_carriers": {"median_free_path_nm": 47, "median_speed_km_per_s": 3.3, "median_lifetime_ps": 13, "percent_of_heat_capacity_that_carries_half_the_heat": 0.41}, "frequency_below_which_heat_is_carried_cm-1": {"50%": 60, "90%": 188}, "percent_of_heat_by_frequency_cm-1": {"0 to 50": 32, "50 to 100": 46, "100 to 150": 7, "150 to 200": 6, "200 to 250": 3, "250 to 300": 2, "over 300": 4}, "percent_of_heat_by_branch": {"1": 22, "2": 30, "3": 28, "4": 3, "5": 2, "6": 1, "7 to 30": 13}, "modes_that_carry_the_most_heat": [{"branch": 3, "at": "q = (0, 0, 1/9)", "equivalent_wavevectors": 2, "frequency_cm-1": 52, "speed_km_per_s": 6.5, "lifetime_ps": 40, "percent_of_heat": 4.9}, {"branch": 3, "at": "q = (1/11, 0, 0)", "equivalent_wavevectors": 2, "frequency_cm-1": 47, "speed_km_per_s": 6.7, "lifetime_ps": 41, "percent_of_heat": 4.8}, {"branch": 3, "at": "q = (1/11, 1/9, 0)", "equivalent_wavevectors": 2, "frequency_cm-1": 59, "speed_km_per_s": 7.1, "lifetime_ps": 26, "percent_of_heat": 4.0}, {"branch": 3, "at": "q = (1/11, 1/9, 1/9)", "equivalent_wavevectors": 2, "frequency_cm-1": 65, "speed_km_per_s": 6.8, "lifetime_ps": 16, "percent_of_heat": 2.1}, {"branch": 1, "at": "q = (1/11, 1/9, 1/9)", "equivalent_wavevectors": 2, "frequency_cm-1": 32, "speed_km_per_s": 3.4, "lifetime_ps": 57, "percent_of_heat": 1.9}, {"branch": 3, "at": "q = (1/11, 0, −1/9)", "equivalent_wavevectors": 2, "frequency_cm-1": 65, "speed_km_per_s": 6.7, "lifetime_ps": 15, "percent_of_heat": 1.8}, {"branch": 2, "at": "q = (0, 1/9, 0)", "equivalent_wavevectors": 2, "frequency_cm-1": 34, "speed_km_per_s": 3.6, "lifetime_ps": 49, "percent_of_heat": 1.8}, {"branch": 2, "at": "q = (0, 1/9, 1/9)", "equivalent_wavevectors": 2, "frequency_cm-1": 33, "speed_km_per_s": 3.7, "lifetime_ps": 41, "percent_of_heat": 1.8}], "heat_capacity_weighted_anharmonic_linewidth_percent_of_frequency": 2.5, "cubic_forces_at_classical_thermal_displacements_percent_of_harmonic": 15, "four_phonon_percent_of_heat_carrying_phonons_scattering": 9, "tunnelling_percent_of_conductivity": 7}, "structure": {"cell": {"a": 5.074, "b": 5.203, "c": 5.343, "alpha": 63.14, "beta": 89.91, "gamma": 62.11}, "sites": [["Zn", "1a", 0, 0, 0], ["Zn", "1a", 0.4829, 0.0186, 0.4925], ["Mn", "1a", 0.267, 0.4602, 0.8409], ["Sb", "1a", 0.7694, 0.4551, 0.3479], ["O", "1a", 0.046, 0.2935, 0.1195], ["O", "1a", 0.1568, 0.2933, 0.6281], ["O", "1a", 0.3894, 0.5625, 0.1153], ["O", "1a", 0.5261, 0.5789, 0.6158], ["O", "1a", 0.6765, 0.9191, 0.1515], ["O", "1a", 0.8644, 0.9902, 0.6202]], "relaxed_in": "r²SCAN+U (U = 1.7 eV on Mn)", "starting_structure": "a calculated one from the Alexandria database"}, "ground_state": {"method": "r²SCAN+U", "program": "dft", "energy_above_hull_meV_per_atom": 41, "magnetic_order": "antiferromagnetic"}, "notes_on_the_results": {"notes": ["The direction of the lowest principal value lies 9° from the normal to a and c.", "The conductivity would be 10% higher without four-phonon scattering, and unchanged in the relaxation-time approximation.", "Our own correction for the longest sound waves, which phono3py's mesh samples poorly, gives 17% of the conductivity.", "The grains' walls are taken to scatter every phonon. The conductivity in grains includes 0.41 W/(m K) of tunnelling, which was calculated again with the walls' scattering added to the modes' widths. The values by axis within one grain include tunnelling.", "Tunnelling isn't calculated again for the mean values without four-phonon scattering and with one isotope of each element, but is held at 0.40 W/(m K).", "By the fitted force constants, the lowest optical mode at Γ is 104 cm⁻¹, with 82% of its kinetic energy on Zn (63% on Zn2 and 19% on Zn1); and the lowest mode of the waves that double the cell, at q = (0, 1/2, 1/2), is 85 cm⁻¹, with 77% of its kinetic energy on Zn (56% on Zn2 and 21% on Zn1). A mode can be low because its atoms are heavy, so these shares needn't show which atom is held most loosely.", "A separate calculation of its harmonic spectrum, by frozen waves, found no imaginary mode at its own wavevectors."]}, "run_times": {"this_property": ["Drawing of randomly displaced supercells: 3 s on 4 vCPUs (AMD EPYC).", "r²SCAN+U single point, 146 runs (spin-polarised): from 18 s (60 atoms, 12 k-points) to 1.9 min (100 atoms, 18 k-points) on 16 vCPUs, summing to 1.8 h.", "PBEsol+U single point, 4 runs (20 atoms, spin-polarised): from 13 s (24 k-points, light settings) to 23 s (48 k-points) on 4 vCPUs (AMD EPYC), summing to 73 s.", "PBEsol+U single point (20 atoms, 192 k-points, spin-polarised): 33 s on 16 vCPUs (AMD EPYC).", "PBEsol+U search for the lowest filling of the orbitals, 2 runs (20 atoms, 12 k-points, spin-polarised, light settings): 8 to 9 s each on 4 vCPUs (AMD EPYC).", "PBEsol+U relaxation (20 atoms, 48 k-points, spin-polarised, 5 steps): 16 s on 16 vCPUs (AMD EPYC).", "PBEsol+U single point with band energies, 3 runs (20 atoms, 192 k-points, spin-polarised): from 25 s (bands at 15 k-points) to 43 s (bands at 153 k-points) on 16 vCPUs (AMD EPYC), summing to 98 s.", "PBEsol+U DFPT permittivity and Born charges with their ground state (20 atoms, 108 k-points, further k-points of its own for the field's response, spin-polarised): 2.2 min on 16 vCPUs (AMD EPYC).", "phono3py and FourPhonon, phonon Boltzmann transport with three-phonon scattering and randomly sampled four-phonon processes, after a fit of force constants to given forces (10 atoms, 891 three-phonon q-points): 18 min on 16 vCPUs (AMD EPYC).", "Together these used 34 vCPU-hours."]}}